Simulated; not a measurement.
{"formula": "MoPt", "space_group": "Pmma", "property": "relaxed structure and ground state", "method": {"name": "LAK", "program": "VASP 6.6.1", "in_general": "The crystal is relaxed with density functional theory in VASP, a plane-wave PAW code, using LAK, a meta-GGA functional, with spin. DFT starts from a learned potential's guess (PET-MAD or PET-OMat) where that lies near the starting structure, and from the starting structure too where the guess goes far. A few collinear magnetic orders are tried wherever a moment survives, and the relaxation keeps the starting symmetry unless such an order lowers it. All this is at 0 K, for perfectly ordered crystals, without zero-point energy, spin–orbit coupling, a Hubbard U or long-range dispersion forces. VASP gives the energies, forces and stresses, and our own optimiser moves the atoms and the cell, with the stress corrected for the finite cutoff."}, "values": {"volume_Å3_per_atom": 15.63, "density_g_per_cm3": 15.46, "formation_energy_eV_per_atom": -0.313, "band_gap_eV": 0.0, "magnetic_order": "none"}, "structure": {"cell": {"a": 4.521, "b": 2.76, "c": 5.01}, "sites": [["Mo", "2e", 0.25, 0, 0.1615], ["Pt", "2f", 0.25, 0.5, 0.6635]], "relaxed_in": "LAK", "starting_structure": "a calculated one from the Materials Project", "before_relaxation": {"space_group": "Pmma", "cell": {"a": 4.477, "b": 2.734, "c": 4.958}, "sites": [["Mo", "2e", 0.25, 0, 0.1618], ["Pt", "2f", 0.25, 0.5, 0.6627]]}}, "notes_on_the_results": {"notes": ["Relaxed MoPt: space group Pmma, 4 atoms in the primitive cell, 15.63 Å³ per atom, 15.46 g/cm³", "Neighbours: Mo has 4 Mo (2 at 2.76 and 2 at 2.78 Å) and 8 Pt (4 at 2.79, 2 at 2.85 and 2 at 2.87 Å) [anticuboctahedron]. Pt has 4 Pt (2 at 2.76 and 2 at 2.79 Å) and 8 Mo (4 at 2.79, 2 at 2.85 and 2 at 2.87 Å) [anticuboctahedron].", "Formation energy: −0.313 eV per atom, from bcc Mo (space group Im-3m) and fcc Pt (space group Fm-3m, ferromagnetic in LAK, unlike the real metal).", "Magnetism: no moments. No lower state came from starting with parallel spins.", "Band gap (LAK): none, so it is a metal. The density of states at the Fermi level, averaged over about 0.1 eV, is 0.57 per eV per atom."]}, "run_times": {"this_calculation": ["VASP, LAK single point, 3 runs (4 atoms, light settings): from 59 s (360 k-points) to 1.9 min (360 k-points, spin-polarised) on 4 vCPUs (AMD EPYC), summing to 4.2 min.", "The learned potential PET-OMat, finite-difference Hessian to precondition DFT's relaxation, 2 runs (4 atoms): 10 s each on 4 vCPUs (AMD EPYC).", "VASP, LAK relaxation (4 atoms, 320 k-points, 4 steps): 3.8 min on 4 vCPUs (AMD EPYC).", "VASP, LAK relaxation (4 atoms, 1,728 k-points, 3 steps): 5.7 min on 16 vCPUs (AMD EPYC).", "VASP, LAK single point with band energies (4 atoms, 672 k-points, bands at 315 k-points): 4.7 min on 16 vCPUs (AMD EPYC).", "Together these used 3.3 vCPU-hours."]}}